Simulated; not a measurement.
{"formula": "Cs5NbS4Br2", "space_group": "Amm2", "property": "electric field gradients and quadrupole couplings", "method": {"name": "r²SCAN+rVV10", "program": "dft", "known_error": "In our tests on 74 crystals, 83 quadrupole couplings of various elements lay typically 10% from the measured ones, and within 25% four times in five, though small ones can be far off."}, "notes": ["The gradients are for atoms at rest. Vzz is the tensor's principal value of largest size. A coupling is the size of eQVzz/h, for the isotope's tabulated quadrupole moment Q (Stone, IAEA, INDC(NDS)-0833, 2021). A site's number counts its element's sites in the structure's order.", "The remaining notes are on the crystal's structure and ground state.", "The gap in r²SCAN+rVV10 is typically 20 to 30% too narrow, by our tests."], "caution": "Some of these results are doubtful; see the notes after them.", "structure": {"cell": {"a": 10.505, "b": 11.506, "c": 8.184}, "sites": [["Cs", "2a", 0, 0, 0], ["Cs", "8f", 0.2701, 0.1865, 0.457], ["Nb", "2b", 0.5, 0, 0.9358], ["S", "4c", 0.321, 0, 0.0954], ["S", "4e", 0.5, 0.1582, 0.768], ["Br", "4d", 0, 0.2267, 0.7125]], "relaxed_in": "r²SCAN+rVV10", "starting_structure": "a calculated one from the Alexandria database"}, "values": {"sites": {"Cs1": {"Vzz_1e21_V_per_m2": 4.31, "asymmetry": 0.94, "isotope": "133Cs", "quadrupole_coupling_size_MHz": 0.358, "highest_NQR_line_MHz": 0.069}, "Cs2": {"Vzz_1e21_V_per_m2": 7.8, "asymmetry": 0.7, "isotope": "133Cs", "quadrupole_coupling_size_MHz": 0.647, "highest_NQR_line_MHz": 0.131}, "Nb": {"Vzz_1e21_V_per_m2": 1.32, "asymmetry": 0.39, "isotope": "93Nb", "quadrupole_coupling_size_MHz": 10.2, "highest_NQR_line_MHz": 1.68}, "S1": {"Vzz_1e21_V_per_m2": -0.84, "asymmetry": 0.23, "isotope": "33S", "quadrupole_coupling_size_MHz": 1.41, "highest_NQR_line_MHz": 0.712}, "S2": {"Vzz_1e21_V_per_m2": 0.54, "asymmetry": 0.99, "isotope": "33S", "quadrupole_coupling_size_MHz": 0.912, "highest_NQR_line_MHz": 0.526}, "Br": {"Vzz_1e21_V_per_m2": -3.86, "asymmetry": 0.34, "Vzz_axis": "at 44° to its shortest bond (to Cs)", "isotope": "79Br", "quadrupole_coupling_size_MHz": 28.8, "highest_NQR_line_MHz": 14.7}}}, "ground_state": {"method": "r²SCAN+rVV10", "program": "dft", "energy_above_hull_meV_per_atom": 76, "magnetic_order": "none"}, "notes_on_the_results": {"notes": ["By Löwdin's projections, Br's p orbital along the axis of Vzz holds 1.82 electrons, and the two across it 1.81 each on average. These counts move charge from anions to cations, so they compare only between sites with like neighbours, and to about 0.03 electron. In our tests an imbalance of under 0.2 electron followed the gradient poorly.", "Where the asymmetry is near 1, Vzz's sign and axis say little."]}, "run_times": {"this_property": ["r²SCAN+rVV10 single point with electric field gradients (12 atoms, 96 k-points): 50 s on 4 vCPUs (Intel Xeon).", "r²SCAN+rVV10 single point (12 atoms, 96 k-points): 94 s on 4 vCPUs (Intel Xeon).", "Together these used 9.6 vCPU-minutes."]}}